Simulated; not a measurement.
{"formula": "Mg3Ir", "space_group": "Pnma", "property": "plasma frequency and Fermi velocity", "method": {"name": "r²SCAN", "program": "The DFT code and BoltzTraP2 26.3.1", "known_error": "In our tests on 28 metals, its plasma frequencies missed the measured ones by 13% in the median and were mostly too high, most of all in the magnets Fe and FeSn, at 1.7 and 2.6 times the measured."}, "notes": ["BoltzTraP2 interpolated the bands from 5681 irreducible k-points. The sums over the Fermi surface are at 300 K, without spin–orbit coupling. The plasma frequency is Drude's, unscreened. All electrons are taken to have one mean free path λ, which isn't calculated. Correlations that make electrons heavier are left out."], "caution": "The crystal's structure or ground state is in some doubt; see the notes after the results.", "values": {"plasma_frequency_eV": 4.11, "rms_fermi_velocity_1e5_m_per_s": 6.14, "resistivity_times_mean_free_path_1e-16_ohm_m2": 18.8, "lowest_plasma_frequency_eV": 3.98, "highest_plasma_frequency_eV": 4.33, "resistivity_times_mean_free_path_along_best_axis_1e-16_ohm_m2": 17.3, "resistivity_times_mean_free_path_along_worst_axis_1e-16_ohm_m2": 20.1}, "structure": {"cell": {"a": 7.478, "b": 8.05, "c": 5.021}, "sites": [["Mg", "4c", 0.0221, 0.25, 0.0789], ["Mg", "8d", 0.1702, 0.0668, 0.5919], ["Ir", "4c", 0.367, 0.25, 0.9336]], "relaxed_in": "r²SCAN", "starting_structure": "a calculated one from the Alexandria database"}, "ground_state": {"method": "r²SCAN", "program": "dft", "energy_above_hull_meV_per_atom": 24, "magnetic_order": "none"}, "notes_on_the_results": {"notes": ["The plasma frequency is 4.33 eV along b, 3.99 along a and 3.98 along c, with a root mean square of 4.11. On their own k-mesh, these sums have 0.32 states per eV and atom at the Fermi level.", "The resistivity times λ is 17.3 × 10⁻¹⁶ Ω m² along b, 19.3 along a and 20.1 along c, with a harmonic mean of 18.8.", "The remaining notes are on the crystal's structure and ground state.", "Started from a learned potential's guess instead, DFT relaxes the crystal into another form, with space group P6_3/mmc and 18.40 Å³ per atom, which is 9 meV per atom lower.", "The crystal lies 24 meV per atom above another structure of this formula, one from the Materials Project in space group P6_3cm."]}, "run_times": {"this_property": ["r²SCAN single point with band energies, 16 runs (16 atoms, 144 k-points): from 11 s (bands at 320 k-points) to 1.8 min (bands at 1,136 k-points) on 16 vCPUs, summing to 12 min.", "BoltzTraP2, band interpolation and Boltzmann transport, 5 runs (16 atoms, 8 bands): from 4 s (54 irreducible k-points) to 26 s (2,070 irreducible k-points) on 4 vCPUs (AMD EPYC), summing to 52 s.", "BoltzTraP2, band interpolation and Boltzmann transport (16 atoms, 8 bands, 5,681 irreducible k-points): 96 s on 32 vCPUs (AMD EPYC).", "Together these used 4.1 vCPU-hours."]}}